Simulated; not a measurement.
{"formula": "ScFe4B4", "space_group": "P4_2/n", "property": "altermagnetism and spin splitting", "method": {"name": "r²SCAN", "program": "dft", "known_error": "Its classing of a given order agreed with a second analysis for all 137 antiferromagnets in our tests, so it is as sure as the calculated order and structure."}, "notes": ["In the calculated order, spins are opposed in all of the Fe–Fe pairs at 2.47 Å and in none at 2.56 Å. The real crystal's pattern can be another.", "The remaining notes are on the crystal's structure and ground state.", "r²SCAN puts the magnetic metals Cr, Fe and Co too low in energy beside many of their compounds, so one that has been made can seem unstable, most of all where that element is among its competing phases.", "r²SCAN can give a metal moments that are too large, or that the real one lacks, and can choose the wrong order."], "structure": {"origin_choice": 2, "cell": {"a": 6.82, "c": 3.89}, "sites": [["Sc", "2a", 0.25, 0.25, 0.25], ["Fe", "8g", 0.1174, 0.6262, 0.1309], ["B", "8g", 0.0603, 0.9226, 0.1367]], "relaxed_in": "r²SCAN", "starting_structure": "a calculated one from the Alexandria database"}, "values": {"is_altermagnet": false, "largest_spin_moment_within_a_sphere_μB": 1.61, "best_other_order_less_best_altermagnet_meV_per_magnetic_atom": -78}, "ground_state": {"method": "r²SCAN", "program": "dft", "energy_above_hull_meV_per_atom": 131, "magnetic_order": "antiferromagnetic"}, "notes_on_the_results": {"notes": ["It isn't an altermagnet, since a translation takes one spin's atoms to the other's, which makes the two spins' bands the same at every k-point. Of the orders that were searched, the best altermagnet lies 78 meV per Fe higher. That compares the best order of each sort on the structure and k-points of the search's rougher runs, and so leaves out what each gains by relaxing."]}}